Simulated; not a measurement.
{"formula": "Ti6VTe2", "space_group": "P-62m", "property": "relaxed structure and formation energy", "method": {"name": "r²SCAN", "program": "dft", "known_error": "On magnetic metals in our tests, it missed measured formation enthalpies by 0.08 eV per atom and volumes by 2% on average. Its competing phases and elements may have used any of our builds. Put on one zero, their energies agreed within 0.13 meV per atom in nine of ten, but about one magnetic run in fifty ended in another state."}, "notes": ["A learned potential took the relaxation's first steps, and DFT finished it. No distortion of lower symmetry was looked for, except any that an order of spins or orbitals brings, so the crystal may be unstable against one.", "The values with spin–orbit coupling rest on a further run, with no atom moved and the spins started along c. All the others leave it out.", "The hull is built from a list of measured and predicted phases of these elements, in the same method. Most of those were relaxed by a learned potential and then loosely by DFT, which in a few left the potential's cell as it was.", "In our tests the cohesive energies of 22 transition metals missed by 0.4 eV per atom on average, and a compound carries its elements' errors in proportion.", "The states at the Fermi level are averaged over about 0.1 eV.", "A label such as Ti1 counts that element's sites, in the structure's order.", "The formation energy is relative to ω-Ti (lower in r²SCAN than its usual form), bcc V and trigonal Te.", "Our list of phases has no other structure of this formula, so none was compared.", "r²SCAN can give a metal moments that are too large, or that the real one lacks, and can choose the wrong order."], "caution": "Some of these results are doubtful; see the notes after them.", "structure": {"cell": {"a": 7.273, "c": 3.535}, "sites": [["Ti", "3f", 0.3953, 0, 0], ["Ti", "3g", 0.7548, 0, 0.5], ["V", "1a", 0, 0, 0], ["Te", "2d", "1/3", "2/3", 0.5]], "relaxed_in": "r²SCAN", "before_relaxation": {"source": "a calculated one from the Alexandria database", "space_group": "P-62m", "cell": {"a": 7.318, "c": 3.489}, "sites": [["Ti", "3f", 0.3904, 0, 0], ["Ti", "3g", 0.7576, 0, 0.5], ["V", "1a", 0, 0, 0], ["Te", "2d", "1/3", "2/3", 0.5]]}}, "values": {"formation_energy_eV_per_atom": -0.329, "energy_above_hull_meV_per_atom": 67, "cohesive_energy_eV_per_atom": 4.48, "band_gap_eV": 0.0, "states_at_fermi_level_per_eV_per_atom": 0.59, "unenhanced_sommerfeld_coefficient_mJ_per_K2_per_mol_of_atoms": 1.4, "density_g_per_cm3": 6.08, "volume_Å3_per_atom": 17.99, "magnetic_order": "ferromagnetic", "kind_of_order_is_decided_in_this_method": false, "net_moment_μB_per_formula_unit": 2.95, "formation_energy_with_spin_orbit_eV_per_atom": -0.324, "band_gap_with_spin_orbit_eV": 0.0, "states_at_fermi_level_with_spin_orbit_per_eV_per_atom": 0.6, "dimensions_of_bonding": 3, "is_polar": false, "nearest_neighbours_Å": {"Ti–V": 2.51, "Ti–Te": 2.8}, "neighbours": {"Ti1": "4 Te at 2.85 Å, 1 V at 2.87 Å and 6 Ti (4 at 3.07 and 2 at 3.16 Å)", "Ti2": "2 V at 2.51 Å (89° apart), 2 Te at 2.80 Å and 8 Ti (4 at 3.07, 2 at 3.09 and 2 at 3.16 Å)", "V": "9 Ti (6 at 2.51 and 3 at 2.87 Å)", "Te": "9 Ti (3 at 2.80 and 6 at 2.85 Å)"}, "shortest_distances_of_other_pairs_Å": {"V–V": 3.53}, "lowest_mixture_of_other_formulas": [{"formula": "Ti5Te4", "space_group": "I4/m", "share_of_atoms": 0.5, "formation_energy_eV_per_atom": -0.788, "structure_is_from": "the Materials Project"}, {"formula": "Ti", "share_of_atoms": 0.333}, {"formula": "TiV2", "space_group": "I4/mmm", "share_of_atoms": 0.167, "formation_energy_eV_per_atom": -0.016, "structure_is_from": "Alexandria"}], "energy_above_that_mixture_meV_per_atom": 67}, "notes_on_the_results": {"notes": ["Through its 4 Te, Ti1 shares edges with 8 Ti, and corners with 16 Ti (Ti–Te–Ti 66 to 142°). Through its 2 Te, Ti2 shares edges with 2 Ti, and corners with 12 Ti (Ti–Te–Ti 66 to 142°). That count leaves out V.", "The magnetic order is undecided, since the lowest states are too close to rank with confidence."]}, "run_times": {"relaxation_and_ground_state": ["The learned potential PET-OMat, first guess at the structure, which DFT may not use (9 atoms): 9 s on 4 vCPUs (AMD EPYC).", "r²SCAN single point, 7 runs (9 atoms): from 12 s (396 k-points, light settings) to 58 s (686 k-points, spin-polarised) on 4 vCPUs (AMD EPYC), summing to 3.8 min.", "r²SCAN single point, 12 runs (spin-polarised): from 15 s (9 atoms, 396 k-points, light settings) to 91 s (18 atoms, 198 k-points, light settings) on 16 vCPUs (AMD EPYC), summing to 10 min.", "r²SCAN relaxation, 4 runs (spin-polarised): from 20 s (9 atoms, 297 k-points, 6 steps) to 52 s (18 atoms, 150 k-points, 6 steps) on 16 vCPUs (AMD EPYC), summing to 2.4 min.", "r²SCAN relaxation (9 atoms, 275 k-points, 7 steps): 29 s on 4 vCPUs (AMD EPYC).", "r²SCAN single point with band energies (9 atoms, 1,024 k-points, bands at 140 k-points, spin-polarised): 27 s on 16 vCPUs (AMD EPYC).", "r²SCAN single point with density of states, 2 runs (9 atoms, 128 k-points, 1,024-point k-mesh for the density of states, spin-polarised): 15 to 19 s each on 16 vCPUs (AMD EPYC).", "r²SCAN+SOC single point with density of states (9 atoms, 128 k-points, 1,024-point k-mesh for the density of states): 41 s on 16 vCPUs (AMD EPYC).", "Together these used 4.1 vCPU-hours."]}}